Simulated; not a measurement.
{"series": "Core levels of the products of the adsorption of SiH3(NiPr2) on the bare nonpolar faces of hexagonal semiconductors", "what_changes": "the compound", "about": "These values are gathered from the members' own records, and the series may have further members that aren't given here. A pair of members is compared in the methods that have both. The methods disagree on it if two put it in opposite orders, each by more than any stated margin, and it's otherwise too close to tell if one is within that margin. Signs are counted likewise. A percentage is null where the mean size is within the margin. Agreement between methods doesn't show that they're right.", "quantities": [{"quantity": "Si 2p3/2 binding energy from the clean face's vacuum level, in eV", "methods_and_checks": ["Plane-wave PAW DFT in VASP 6.6.1, as the difference of total energies with and without a core hole, corrected on a surface for the hole's periodic images. Each functional takes the same structure, which r²SCAN+rVV10 in our DFT code relaxed, mostly from a learned potential's proposal. Each element's binding energies are tied to one measured line, so the functionals' agreement on their size shows little, and it's their changes between members that test them. The runs have a frozen core, and on our test molecules r²SCAN's 2p shifts of Al, Si, P and S were on average 6 to 7% larger than all-electron PySCF's, by up to 0.6 eV, and some metals' were off by as large a share or more. A small shift whose initial- and final-state parts nearly cancel can be off by a larger one. A member with unlike atoms of an element gives the sort that its note names. Unless the quantity names an element, that atom can be of another element from one member to the next, as the one that binds comes first. Outside metals each face has its own zero, its vacuum level, so a change of binding energy between faces includes that of their potentials, and spectra wouldn't show it as it stands. Members can differ in their site and coverage, and their own records have the known errors."], "members": [{"member": "bare AlN(10-10)", "note": "2p3/2 of Si in C6H16NSi, bonded to 2 H and N, and to N of the surface; its sort is unchecked against measurements", "r²SCAN": 106.47, "HSE06": 106.49, "PBEsol": 106.39}, {"member": "bare GaN(10-10)", "note": "2p3/2 of Si in C6H16NSi, bonded to 2 H and N, and to N of the surface; its sort is unchecked against measurements", "r²SCAN": 106.3, "HSE06": 106.3, "PBEsol": 106.25}], "agreement": {"margin": 0.1, "all methods": {"on_each_member's_sign": {"agree": 2, "disagree": 0}, "on_each_pair's_order": {"agree": 1, "disagree": 0}}, "HSE06 against r²SCAN": {"on_each_member's_sign": {"agree": 2, "disagree": 0}, "on_each_pair's_order": {"agree": 1, "disagree": 0}, "mean_difference": 0.01, "mean_absolute_difference_as_percent_of_the_mean_size": 0.0, "mean_absolute_difference_in_changes_between_members_as_percent_of_their_mean_size": 11.8}, "PBEsol against r²SCAN": {"on_each_member's_sign": {"agree": 2, "disagree": 0}, "on_each_pair's_order": {"agree": 1, "disagree": 0}, "mean_difference": -0.065, "mean_absolute_difference_as_percent_of_the_mean_size": 0.1, "mean_absolute_difference_in_changes_between_members_as_percent_of_their_mean_size": 17.6}}}, {"quantity": "shift from free SiH3(NiPr2)'s Si bonded to 3 H and N, in eV", "methods_and_checks": ["Plane-wave PAW DFT in VASP 6.6.1, as the difference of total energies with and without a core hole, corrected on a surface for the hole's periodic images. Each functional takes the same structure, which r²SCAN+rVV10 in our DFT code relaxed, mostly from a learned potential's proposal. Each element's binding energies are tied to one measured line, so the functionals' agreement on their size shows little, and it's their changes between members that test them. The runs have a frozen core, and on our test molecules r²SCAN's 2p shifts of Al, Si, P and S were on average 6 to 7% larger than all-electron PySCF's, by up to 0.6 eV, and some metals' were off by as large a share or more. A small shift whose initial- and final-state parts nearly cancel can be off by a larger one. A member with unlike atoms of an element gives the sort that its note names. Unless the quantity names an element, that atom can be of another element from one member to the next, as the one that binds comes first. Outside metals each face has its own zero, its vacuum level, so a change of binding energy between faces includes that of their potentials, and spectra wouldn't show it as it stands. Members can differ in their site and coverage, and their own records have the known errors."], "members": [{"member": "bare AlN(10-10)", "note": "2p3/2 of Si in C6H16NSi, bonded to 2 H and N, and to N of the surface; counted from free SiH3(NiPr2)'s Si bonded to 3 H and N; its sort is unchecked against measurements", "r²SCAN": 0.06, "HSE06": 0.05, "PBEsol": 0.01}, {"member": "bare GaN(10-10)", "note": "2p3/2 of Si in C6H16NSi, bonded to 2 H and N, and to N of the surface; counted from free SiH3(NiPr2)'s Si bonded to 3 H and N; its sort is unchecked against measurements", "r²SCAN": -0.12, "HSE06": -0.14, "PBEsol": -0.14}], "agreement": {"margin": 0.1, "all methods": {"on_each_member's_sign": {"agree": 1, "disagree": 0, "too_close_to_tell": 1}, "on_each_pair's_order": {"agree": 1, "disagree": 0}}, "HSE06 against r²SCAN": {"on_each_member's_sign": {"agree": 1, "disagree": 0, "too_close_to_tell": 1}, "on_each_pair's_order": {"agree": 1, "disagree": 0}, "mean_difference": -0.015, "mean_absolute_difference_as_percent_of_the_mean_size": null, "mean_absolute_difference_in_changes_between_members_as_percent_of_their_mean_size": 5.6}, "PBEsol against r²SCAN": {"on_each_member's_sign": {"agree": 1, "disagree": 0, "too_close_to_tell": 1}, "on_each_pair's_order": {"agree": 1, "disagree": 0}, "mean_difference": -0.035, "mean_absolute_difference_as_percent_of_the_mean_size": null, "mean_absolute_difference_in_changes_between_members_as_percent_of_their_mean_size": 16.7}}}, {"quantity": "N 1s binding energy from the clean face's vacuum level, in eV", "methods_and_checks": ["Plane-wave PAW DFT in VASP 6.6.1, as the difference of total energies with and without a core hole, corrected on a surface for the hole's periodic images. Each functional takes the same structure, which r²SCAN+rVV10 in our DFT code relaxed, mostly from a learned potential's proposal. Each element's binding energies are tied to one measured line, so the functionals' agreement on their size shows little, and it's their changes between members that test them. The runs have a frozen core, and on our test molecules r²SCAN's 2p shifts of Al, Si, P and S were on average 6 to 7% larger than all-electron PySCF's, by up to 0.6 eV, and some metals' were off by as large a share or more. A small shift whose initial- and final-state parts nearly cancel can be off by a larger one. A member with unlike atoms of an element gives the sort that its note names. Unless the quantity names an element, that atom can be of another element from one member to the next, as the one that binds comes first. Outside metals each face has its own zero, its vacuum level, so a change of binding energy between faces includes that of their potentials, and spectra wouldn't show it as it stands. Members can differ in their site and coverage, and their own records have the known errors."], "members": [{"member": "bare AlN(10-10)", "note": "1s of N in C6H16NSi, bonded to 2 C and Si, and to Al of the surface; its sort is unchecked against measurements", "r²SCAN": 404.6, "HSE06": 404.66, "PBEsol": 404.71}, {"member": "bare GaN(10-10)", "note": "1s of N in C6H16NSi, bonded to 2 C and Si, and to Ga of the surface; its sort is unchecked against measurements", "r²SCAN": 404.39, "HSE06": 404.46, "PBEsol": 404.53}], "agreement": {"margin": 0.1, "all methods": {"on_each_member's_sign": {"agree": 2, "disagree": 0}, "on_each_pair's_order": {"agree": 1, "disagree": 0}}, "HSE06 against r²SCAN": {"on_each_member's_sign": {"agree": 2, "disagree": 0}, "on_each_pair's_order": {"agree": 1, "disagree": 0}, "mean_difference": 0.065, "mean_absolute_difference_as_percent_of_the_mean_size": 0.0, "mean_absolute_difference_in_changes_between_members_as_percent_of_their_mean_size": 4.8}, "PBEsol against r²SCAN": {"on_each_member's_sign": {"agree": 2, "disagree": 0}, "on_each_pair's_order": {"agree": 1, "disagree": 0}, "mean_difference": 0.125, "mean_absolute_difference_as_percent_of_the_mean_size": 0.0, "mean_absolute_difference_in_changes_between_members_as_percent_of_their_mean_size": 14.3}}}, {"quantity": "shift from free SiH3(NiPr2)'s N bonded to 2 C and Si, in eV", "methods_and_checks": ["Plane-wave PAW DFT in VASP 6.6.1, as the difference of total energies with and without a core hole, corrected on a surface for the hole's periodic images. Each functional takes the same structure, which r²SCAN+rVV10 in our DFT code relaxed, mostly from a learned potential's proposal. Each element's binding energies are tied to one measured line, so the functionals' agreement on their size shows little, and it's their changes between members that test them. The runs have a frozen core, and on our test molecules r²SCAN's 2p shifts of Al, Si, P and S were on average 6 to 7% larger than all-electron PySCF's, by up to 0.6 eV, and some metals' were off by as large a share or more. A small shift whose initial- and final-state parts nearly cancel can be off by a larger one. A member with unlike atoms of an element gives the sort that its note names. Unless the quantity names an element, that atom can be of another element from one member to the next, as the one that binds comes first. Outside metals each face has its own zero, its vacuum level, so a change of binding energy between faces includes that of their potentials, and spectra wouldn't show it as it stands. Members can differ in their site and coverage, and their own records have the known errors."], "members": [{"member": "bare AlN(10-10)", "note": "1s of N in C6H16NSi, bonded to 2 C and Si, and to Al of the surface; counted from free SiH3(NiPr2)'s N bonded to 2 C and Si; its sort is unchecked against measurements", "r²SCAN": 0.97, "HSE06": 1.0, "PBEsol": 0.9}, {"member": "bare GaN(10-10)", "note": "1s of N in C6H16NSi, bonded to 2 C and Si, and to Ga of the surface; counted from free SiH3(NiPr2)'s N bonded to 2 C and Si; its sort is unchecked against measurements", "r²SCAN": 0.76, "HSE06": 0.79, "PBEsol": 0.72}], "agreement": {"margin": 0.1, "all methods": {"on_each_member's_sign": {"agree": 2, "disagree": 0}, "on_each_pair's_order": {"agree": 1, "disagree": 0}}, "HSE06 against r²SCAN": {"on_each_member's_sign": {"agree": 2, "disagree": 0}, "on_each_pair's_order": {"agree": 1, "disagree": 0}, "mean_difference": 0.03, "mean_absolute_difference_as_percent_of_the_mean_size": 3.5, "mean_absolute_difference_in_changes_between_members_as_percent_of_their_mean_size": 0.0}, "PBEsol against r²SCAN": {"on_each_member's_sign": {"agree": 2, "disagree": 0}, "on_each_pair's_order": {"agree": 1, "disagree": 0}, "mean_difference": -0.055, "mean_absolute_difference_as_percent_of_the_mean_size": 6.4, "mean_absolute_difference_in_changes_between_members_as_percent_of_their_mean_size": 14.3}}}, {"quantity": "C 1s binding energy from the clean face's vacuum level, in eV", "methods_and_checks": ["Plane-wave PAW DFT in VASP 6.6.1, as the difference of total energies with and without a core hole, corrected on a surface for the hole's periodic images. Each functional takes the same structure, which r²SCAN+rVV10 in our DFT code relaxed, mostly from a learned potential's proposal. Each element's binding energies are tied to one measured line, so the functionals' agreement on their size shows little, and it's their changes between members that test them. The runs have a frozen core, and on our test molecules r²SCAN's 2p shifts of Al, Si, P and S were on average 6 to 7% larger than all-electron PySCF's, by up to 0.6 eV, and some metals' were off by as large a share or more. A small shift whose initial- and final-state parts nearly cancel can be off by a larger one. A member with unlike atoms of an element gives the sort that its note names. Unless the quantity names an element, that atom can be of another element from one member to the next, as the one that binds comes first. Outside metals each face has its own zero, its vacuum level, so a change of binding energy between faces includes that of their potentials, and spectra wouldn't show it as it stands. Members can differ in their site and coverage, and their own records have the known errors."], "members": [{"member": "bare AlN(10-10)", "note": "1s of C in C6H16NSi, bonded to H, 2 C and N; its sort is unchecked against measurements", "r²SCAN": 291.63, "HSE06": 291.67, "PBEsol": 291.65}, {"member": "bare GaN(10-10)", "note": "1s of C in C6H16NSi, bonded to H, 2 C and N; its sort is unchecked against measurements", "r²SCAN": 291.44, "HSE06": 291.47, "PBEsol": 291.46}], "agreement": {"margin": 0.1, "all methods": {"on_each_member's_sign": {"agree": 2, "disagree": 0}, "on_each_pair's_order": {"agree": 1, "disagree": 0}}, "HSE06 against r²SCAN": {"on_each_member's_sign": {"agree": 2, "disagree": 0}, "on_each_pair's_order": {"agree": 1, "disagree": 0}, "mean_difference": 0.035, "mean_absolute_difference_as_percent_of_the_mean_size": 0.0, "mean_absolute_difference_in_changes_between_members_as_percent_of_their_mean_size": 5.3}, "PBEsol against r²SCAN": {"on_each_member's_sign": {"agree": 2, "disagree": 0}, "on_each_pair's_order": {"agree": 1, "disagree": 0}, "mean_difference": 0.02, "mean_absolute_difference_as_percent_of_the_mean_size": 0.0, "mean_absolute_difference_in_changes_between_members_as_percent_of_their_mean_size": 0.0}}}, {"quantity": "shift from free SiH3(NiPr2)'s C bonded to H, N and 2 C, in eV", "methods_and_checks": ["Plane-wave PAW DFT in VASP 6.6.1, as the difference of total energies with and without a core hole, corrected on a surface for the hole's periodic images. Each functional takes the same structure, which r²SCAN+rVV10 in our DFT code relaxed, mostly from a learned potential's proposal. Each element's binding energies are tied to one measured line, so the functionals' agreement on their size shows little, and it's their changes between members that test them. The runs have a frozen core, and on our test molecules r²SCAN's 2p shifts of Al, Si, P and S were on average 6 to 7% larger than all-electron PySCF's, by up to 0.6 eV, and some metals' were off by as large a share or more. A small shift whose initial- and final-state parts nearly cancel can be off by a larger one. A member with unlike atoms of an element gives the sort that its note names. Unless the quantity names an element, that atom can be of another element from one member to the next, as the one that binds comes first. Outside metals each face has its own zero, its vacuum level, so a change of binding energy between faces includes that of their potentials, and spectra wouldn't show it as it stands. Members can differ in their site and coverage, and their own records have the known errors."], "members": [{"member": "bare AlN(10-10)", "note": "1s of C in C6H16NSi, bonded to H, 2 C and N; counted from free SiH3(NiPr2)'s C bonded to H, N and 2 C; its sort is unchecked against measurements", "r²SCAN": 0.27, "HSE06": 0.26, "PBEsol": 0.22}, {"member": "bare GaN(10-10)", "note": "1s of C in C6H16NSi, bonded to H, 2 C and N; counted from free SiH3(NiPr2)'s C bonded to H, N and 2 C; its sort is unchecked against measurements", "r²SCAN": 0.08, "HSE06": 0.06, "PBEsol": 0.03}], "agreement": {"margin": 0.1, "all methods": {"on_each_member's_sign": {"agree": 1, "disagree": 0, "too_close_to_tell": 1}, "on_each_pair's_order": {"agree": 1, "disagree": 0}}, "HSE06 against r²SCAN": {"on_each_member's_sign": {"agree": 1, "disagree": 0, "too_close_to_tell": 1}, "on_each_pair's_order": {"agree": 1, "disagree": 0}, "mean_difference": -0.015, "mean_absolute_difference_as_percent_of_the_mean_size": 8.6, "mean_absolute_difference_in_changes_between_members_as_percent_of_their_mean_size": 5.3}, "PBEsol against r²SCAN": {"on_each_member's_sign": {"agree": 1, "disagree": 0, "too_close_to_tell": 1}, "on_each_pair's_order": {"agree": 1, "disagree": 0}, "mean_difference": -0.05, "mean_absolute_difference_as_percent_of_the_mean_size": 28.6, "mean_absolute_difference_in_changes_between_members_as_percent_of_their_mean_size": 0.0}}}, {"quantity": "shift from free SiH3(NiPr2)'s C bonded to 3 H and C, in eV", "methods_and_checks": ["Plane-wave PAW DFT in VASP 6.6.1, as the difference of total energies with and without a core hole, corrected on a surface for the hole's periodic images. Each functional takes the same structure, which r²SCAN+rVV10 in our DFT code relaxed, mostly from a learned potential's proposal. Each element's binding energies are tied to one measured line, so the functionals' agreement on their size shows little, and it's their changes between members that test them. The runs have a frozen core, and on our test molecules r²SCAN's 2p shifts of Al, Si, P and S were on average 6 to 7% larger than all-electron PySCF's, by up to 0.6 eV, and some metals' were off by as large a share or more. A small shift whose initial- and final-state parts nearly cancel can be off by a larger one. A member with unlike atoms of an element gives the sort that its note names. Unless the quantity names an element, that atom can be of another element from one member to the next, as the one that binds comes first. Outside metals each face has its own zero, its vacuum level, so a change of binding energy between faces includes that of their potentials, and spectra wouldn't show it as it stands. Members can differ in their site and coverage, and their own records have the known errors."], "members": [{"member": "bare AlN(10-10)", "note": "1s of C in C6H16NSi, bonded to 3 H and C; the mean of 1 at -0.30 and 3 at 0.05 in r²SCAN; counted from free SiH3(NiPr2)'s C bonded to 3 H and C; its sort is unchecked against measurements", "r²SCAN": -0.03, "HSE06": -0.04, "PBEsol": -0.1}, {"member": "bare GaN(10-10)", "note": "1s of C in C6H16NSi, bonded to 3 H and C; the mean of 1 at -0.53 and 3 at 0.19 in r²SCAN; counted from free SiH3(NiPr2)'s C bonded to 3 H and C; its sort is unchecked against measurements", "r²SCAN": 0.01, "HSE06": -0.02, "PBEsol": -0.03}], "agreement": {"margin": 0.1, "all methods": {"on_each_member's_sign": {"agree": 0, "disagree": 0, "too_close_to_tell": 2}, "on_each_pair's_order": {"agree": 0, "disagree": 0, "too_close_to_tell": 1}}, "HSE06 against r²SCAN": {"on_each_member's_sign": {"agree": 0, "disagree": 0, "too_close_to_tell": 2}, "on_each_pair's_order": {"agree": 0, "disagree": 0, "too_close_to_tell": 1}, "mean_difference": -0.02, "mean_absolute_difference_as_percent_of_the_mean_size": null, "mean_absolute_difference_in_changes_between_members_as_percent_of_their_mean_size": null}, "PBEsol against r²SCAN": {"on_each_member's_sign": {"agree": 0, "disagree": 0, "too_close_to_tell": 2}, "on_each_pair's_order": {"agree": 0, "disagree": 0, "too_close_to_tell": 1}, "mean_difference": -0.055, "mean_absolute_difference_as_percent_of_the_mean_size": null, "mean_absolute_difference_in_changes_between_members_as_percent_of_their_mean_size": null}}}, {"quantity": "shift from the substrate's own line, of a surface atom that the species has changed, in eV", "methods_and_checks": ["Plane-wave PAW DFT in VASP 6.6.1, as the difference of total energies with and without a core hole, corrected on a surface for the hole's periodic images. Each functional takes the same structure, which r²SCAN+rVV10 in our DFT code relaxed, mostly from a learned potential's proposal. Each element's binding energies are tied to one measured line, so the functionals' agreement on their size shows little, and it's their changes between members that test them. The runs have a frozen core, and on our test molecules r²SCAN's 2p shifts of Al, Si, P and S were on average 6 to 7% larger than all-electron PySCF's, by up to 0.6 eV, and some metals' were off by as large a share or more. A small shift whose initial- and final-state parts nearly cancel can be off by a larger one. A member with unlike atoms of an element gives the sort that its note names. Unless the quantity names an element, that atom can be of another element from one member to the next, as the one that binds comes first. Outside metals each face has its own zero, its vacuum level, so a change of binding energy between faces includes that of their potentials, and spectra wouldn't show it as it stands. Members can differ in their site and coverage, and their own records have the known errors."], "members": [{"member": "bare AlN(10-10)", "note": "2p3/2 of surface Al bonded to 3 N, and to N of the species; its sort is unchecked against measurements", "r²SCAN": 0.36, "HSE06": 0.39, "PBEsol": 0.34}, {"member": "bare GaN(10-10)", "note": "2p3/2 of surface Ga bonded to 3 N, and to N of the species; its sort is unchecked against measurements", "r²SCAN": 0.43, "HSE06": 0.49, "PBEsol": 0.39}], "agreement": {"margin": 0.1, "all methods": {"on_each_member's_sign": {"agree": 2, "disagree": 0}, "on_each_pair's_order": {"agree": 0, "disagree": 0, "too_close_to_tell": 1}}, "HSE06 against r²SCAN": {"on_each_member's_sign": {"agree": 2, "disagree": 0}, "on_each_pair's_order": {"agree": 0, "disagree": 0, "too_close_to_tell": 1}, "mean_difference": 0.045, "mean_absolute_difference_as_percent_of_the_mean_size": 11.4, "mean_absolute_difference_in_changes_between_members_as_percent_of_their_mean_size": null}, "PBEsol against r²SCAN": {"on_each_member's_sign": {"agree": 2, "disagree": 0}, "on_each_pair's_order": {"agree": 0, "disagree": 0, "too_close_to_tell": 1}, "mean_difference": -0.03, "mean_absolute_difference_as_percent_of_the_mean_size": 7.6, "mean_absolute_difference_in_changes_between_members_as_percent_of_their_mean_size": null}}}]}